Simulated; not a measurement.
{"formula": "CsPbBr3", "space_group": "P4/mbm", "property": "Bader charges", "method": {"name": "r²SCAN+rVV10, with Bader's analysis of the density", "program": "our DFT code", "known_error": "In our tests on over 100 crystals, our DFT code's and VASP's mean charges of an element differed by 0.01 e in the median, and by about 0.3 e at most, in perchlorates, where our DFT code's match a calculation with all the electrons."}, "notes": ["A Bader charge is not an oxidation state: in a salt it's usually smaller, and in an alloy it also counts how the atoms share the space.", "Our own script averages the atoms' charges, and gives any maximum of the density on a bond between two like atoms of a non-metal or metalloid to those atoms.", "The values leave out spin–orbit coupling.", "The remaining notes are on the crystal's structure and ground state.", "Without spin–orbit coupling, the gap in r²SCAN+rVV10 of a halide of Tl or Pb is typically about 10% too narrow.", "With spin–orbit coupling a gap in r²SCAN+rVV10 is usually too narrow, so it needn't be nearer the real one than the gap without."], "caution": "The crystal's structure or ground state is in some doubt; see the notes after the results.", "values": {"mean_charges_e": {"Cs": 0.87, "Pb": 1.2, "Br": -0.69}, "mean_basin_volumes_Å3": {"Cs": 42.4, "Pb": 24.4, "Br": 42.8}}, "structure": {"cell": {"a": 8.115, "c": 5.999}, "sites": [["Cs", "2c", 0, 0.5, 0.5], ["Pb", "2a", 0, 0, 0], ["Br", "2b", 0, 0, 0.5], ["Br", "4g", 0.1837, 0.6837, 0]], "relaxed_in": "r²SCAN+rVV10", "starting_structure": "a calculated one from the Materials Cloud three-dimensional crystals database, as copied in the data set Massive Atomic Diversity"}, "ground_state": {"method": "r²SCAN+rVV10", "program": "our DFT code", "energy_above_hull_meV_per_atom": 19, "magnetic_order": "none"}, "notes_on_the_results": {"notes": ["The remaining notes are on the crystal's structure and ground state.", "The crystal lies 19 meV per atom above another structure of this formula, one from the Materials Project in space group Pnma."]}, "run_times": {"this_property": ["Our DFT code, r²SCAN+rVV10 single point with Bader charges (10 atoms, 175 k-points): 22 s on 4 vCPUs (AMD EPYC)."]}}